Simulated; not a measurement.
{"formula": "K3(CO3)F", "space_group": "R-3c", "property": "point defect", "of": {"defect": "Cl on O's site"}, "method": {"name": "HSE06 supercell at one k-point, with the atoms held where r²SCAN left them after a search in PBEsol, and corrected for its size", "program": "VASP 6.6.1, with our DFT code for the band gap and the permittivities, and pydefect 0.10.1 for the correction"}, "notes": ["Charges from +1 to −1 were calculated, in a supercell of 64 atoms whose images lie 10.1 Å apart. There, at one mean-value k-point, away from Γ, VASP relaxed eleven defect structures with PBEsol, and then, with r²SCAN, the best at each charge that the defect held. A relaxation stops, often at its first step in the second functional, once it is predicted to gain under 4 meV more in the first or 8 meV in the second, and that gain is counted. One that runs out of steps may have up to 50 meV left. The size correction (after Kumagai and Oba) uses a static permittivity of 6.0 to 6.6 by axis.", "Only the nearest neighbours are listed, so longer bonds may be left out.", "The remaining notes are on the crystal's structure and ground state.", "The gap in r²SCAN is typically 20 to 30% too narrow, by our tests."], "caution": "Some of these results are doubtful; see the notes after them.", "values": {"host_band_gap_eV": 5.87, "stable_charges": [1, 0, -1], "transition_levels": [{"charges": "+1/0", "above_valence_band_eV": 2.93, "below_conduction_band_eV": 2.95}, {"charges": "0/-1", "above_valence_band_eV": 3.66, "below_conduction_band_eV": 2.21}]}, "structure": {"cell": {"a": 7.421, "c": 16.106}, "sites": [["K", "18e", 0.4305, 0, 0.25], ["C", "6a", 0, 0, 0.25], ["O", "18e", 0.8254, 0, 0.25], ["F", "6b", 0, 0, 0]], "relaxed_in": "r²SCAN", "starting_structure": "a measured one from the Crystallography Open Database"}, "ground_state": {"method": "r²SCAN", "program": "our DFT code", "energy_above_hull_meV_per_atom": 3, "magnetic_order": "none"}, "notes_on_the_results": {"notes": ["VASP then ran HSE06 on three of the defect's structures and on the perfect cell, with the atoms held. Those are the states that were stable in r²SCAN or might become so, and the hybrid hasn't tested any other charge. The valence-band top is the perfect cell's highest level, moved by r²SCAN's step from its k-point to the true top, and the gap of 5.9 eV is HSE06's by our DFT code.", "As the Fermi level rises through the gap, the defect's charge goes from +1 to 0, then −1. (+1/0) lies 2.93 eV above the valence-band top and 2.95 eV below the conduction-band bottom. (0/−1) lies 3.66 eV above the valence-band top and 2.21 eV below the conduction-band bottom.", "Counting from the valence-band top, the study from r²SCAN's energies, in the same gap, has (+1/0) at 2.69 eV; (0/−1) at 3.66 eV.", "At a charge of +1, it has 1 C at 1.93 Å, where O had 1 C at 1.30 Å. At a charge of 0, with one unpaired electron and 90% of the atoms' spin on one C and two O, it has 1 C at 2.67 Å, 6 K at 2.86 to 3.38 Å and 2 O at 2.98 to 3.16 Å, where O had 1 C at 1.30 Å, 2 O at 2.24 Å and 5 K at 2.78 to 2.93 Å, and lies 0.9 Å off the site, and one O atom has moved 1.0 Å away from the defect's site. At a charge of −1, it has 6 K at 2.83 to 3.38 Å, 2 C at 2.95 to 3.31 Å, 4 O at 3.06 to 3.44 Å and 2 F at 3.40 to 3.43 Å, where O had 1 C at 1.30 Å, 3 O at 2.24 to 3.61 Å, 5 K at 2.78 to 2.93 Å and 2 F at 3.50 Å, and lies 1.1 Å off the site, and one O atom has moved 1.2 Å away from the defect's site.", "HSE06 often makes so wide a gap too narrow, by a few tenths of an eV or, in the widest, by over 2 eV, so levels may lie further from one edge or both than is given, and one just inside the true gap may be missed."], "on_the_method": {"known_error": "Twenty donors' levels were 0.13 eV from measured ones on average, but the eight deeper than 0.1 eV were 0.3 off and the worst 1.2."}}, "run_times": {"this_property": ["Our DFT code, r²SCAN single point (16 atoms, 50 k-points): 9 s on 4 vCPUs (AMD EPYC).", "Our DFT code, HSE06 single point (16 atoms, 3×3×3 k-mesh): 16 s on 16 vCPUs (AMD EPYC).", "Our DFT code, r²SCAN single point with band energies (16 atoms, 80 k-points, bands at 4 k-points): 12 s on 4 vCPUs (AMD EPYC).", "Our DFT code, r²SCAN DFPT Γ-point phonons, permittivity and Born charges with their ground state (16 atoms, 50 k-points, further k-points of its own for the field's response): 29 s on 16 vCPUs (AMD EPYC).", "pydefect, finite-size charge corrections, 12 runs: 2 to 3 s each on 4 vCPUs, summing to 26 s.", "Its runs, timed or not, include those on the perfect crystal, and the semilocal search for the defect's structures."]}}